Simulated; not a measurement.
{"formula": "AgBiFe2O6(O2)", "space_group": "P1", "property": "surface energy and band edges", "of": {"face": "(0 0 1)", "terminations": ["O, with O at 0.96 Å, O at 1.23 Å and Bi at 1.67 Å beneath it as cut", "O, with Ag at 0.53 Å beneath it as cut"]}, "method": {"name": "r²SCAN on a slab", "program": "dft"}, "notes": ["The cut breaks 7.3 Ag–O (2.27 to 2.31 Å), 3.7 Bi–O (2.14 Å) and 3.7 Fe–O (2.35 Å) bonds per nm², for the two new faces together.", "The slab's two sides differ, so its energy and stress are their means, and any pair of numbers is in the order of the terminations.", "The slab is bare and stoichiometric. A learned potential (PET-OMat) chose its cut.", "The values leave out spin–orbit coupling.", "The remaining notes are on the crystal's structure and ground state.", "r²SCAN can choose the wrong magnetic order, or give one to a crystal that really has none."], "caution": "Some of these results are doubtful; see the notes after them.", "structure": {"cell": {"a": 4.949, "b": 5.534, "c": 6.195, "alpha": 66.86, "beta": 77.48, "gamma": 86.31}, "sites": [["Ag", "1a", 0, 0, 0], ["Bi", "1a", 0.6567, 0.1891, 0.4503], ["Fe", "1a", 0.101, 0.6838, 0.5975], ["Fe", "1a", 0.5515, 0.5328, 0.8512], ["O", "1a", 0.0246, -0.0121, 0.3723], ["O", "1a", 0.2505, 0.6357, 0.1509], ["O", "1a", 0.2719, 0.3864, 0.7956], ["O", "1a", 0.3644, 0.6327, 0.3226], ["O", "1a", 0.3889, 0.837, 0.656], ["O", "1a", 0.6238, 0.2442, 0.095], ["O", "1a", 0.8383, 0.7452, 0.8366], ["O", "1a", 0.8449, 0.4851, 0.5931]], "relaxed_in": "r²SCAN", "starting_structure": "a calculated one from the Alexandria database", "slab": {"atoms": 36, "thickness_A": 16.7, "surface_cell": {"a": 4.95, "b": 5.53, "gamma": 86.3}}}, "values": {"mean_surface_energy_J_per_m2": null, "ionisation_energy_eV": null, "electron_affinity_eV": null}, "ground_state": {"method": "r²SCAN", "program": "dft", "energy_above_hull_meV_per_atom": 91, "magnetic_order": "ferrimagnetic"}, "notes_on_the_results": {"notes": ["As cut, the slab seems to have an electric field inside, from a polar cut or from charge that passes between its sides, and it wasn't relaxed. Another termination of this face needn't have one. Such a field tilts a slab's levels, and makes its energy depend on its thickness. So its figures are unreliable, and none is given as a value.", "In r²SCAN+U (U = 2.5 eV on Fe) the crystal has a gap of 0.27 eV. Here it's relaxed and cut without the U, which our slabs keep only for closed shells, or for magnets with a clear gap. The slab's d or f electrons may still have settled in other orbitals than the crystal's, which isn't checked directly.", "The remaining notes are on the crystal's structure and ground state.", "The crystal's relaxation moved far from the starting structure.", "Started from a learned potential's guess instead, DFT relaxes the crystal into another form, with space group P1 and 12.19 Å³ per atom, which is 6 meV per atom lower, and which the energy above the hull doesn't count.", "Without a U, the gap in r²SCAN of a compound with moments on an open d shell can be several times too narrow."], "on_the_method": {"known_error": "None applies, since it gives no value."}}, "run_times": {"this_property": ["The learned potential PET-OMat, first guess at the structure, which DFT may not use (12 atoms): 11 s on 4 vCPUs (Intel Xeon).", "The learned potential PET-OMat, screening and relaxations of candidate slabs, 5 runs (at most 96 atoms): from 92 s (1 face) to 5.9 min (13 faces) on 16 vCPUs, summing to 15 min.", "r²SCAN single point, 46 runs (spin-polarised): from 12 s (12 atoms, 200 k-points) to 45 min (120 atoms, 40 k-points, cell with vacuum) on 16 vCPUs, summing to 4.6 h.", "r²SCAN relaxation in a fixed cell, 14 runs (spin-polarised, cell with vacuum): from 2.1 min (36 atoms, 16 k-points, 14 steps) to 15 min (120 atoms, 8 k-points, 18 steps) on 16 vCPUs, summing to 86 min.", "r²SCAN relaxation in a fixed cell (120 atoms, 24 k-points, spin-polarised, cell with vacuum, 7 steps): 8.2 min on 32 vCPUs (AMD EPYC).", "r²SCAN single point with band energies, 6 runs (spin-polarised): from 12 s (12 atoms, 140 k-points, bands at 1 k-point) to 31 min (120 atoms, 40 k-points, bands at 17 k-points, cell with vacuum) on 16 vCPUs, summing to 58 min.", "r²SCAN single point with band energies (12 atoms, 48 k-points, bands at 1 k-point, spin-polarised): 28 s on 4 vCPUs (Intel Xeon).", "HSE06 single point with band energies (12 atoms, 48 k-points, bands at 6 k-points, spin-polarised): 29 s on 16 vCPUs (AMD EPYC).", "HSE06 single point, 4 runs (spin-polarised, cell with vacuum): from 2.9 min (36 atoms, 12 k-points) to 24 min (72 atoms, 6 k-points) on 16 vCPUs, summing to 41 min.", "Together these used 132 vCPU-hours.", "These runs were for 9 cuts of its faces together."]}}